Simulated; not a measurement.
{"formula": "CaWO4", "space_group": "I4_1/a", "property": "doping limits", "method": {"name": "r²SCAN supercells of the charged native defects, at one k-point, corrected for their size, and set against HSE06's band edges", "program": "VASP 6.6.1, with our DFT code for the band edges and the permittivity, and pydefect 0.10.1 for the correction", "known_error": "Where two crystals' limits differed by 0.75 eV or more, the one with the lower value had reached the higher measured carrier density in 26 of 26 p-type pairs, mostly against three oxides, and 36 of 47 n-type ones, and in wide gaps the limits can be too hopeful by 0.7 eV or more."}, "notes": ["The limits are from vacancies of Ca, W and O; the vacancy of a whole WO₄ ion; interstitial Ca, W and O; the antisites O on Ca, O on W, Ca on O, W on O, W on Ca and Ca on W. Net charges are in brackets, with any spin. With its electrons paired, each is taken at its usual charges, or, if it has none, at growing charges of both signs, up to one that is too great for it, and beyond 4 only as far as its ions' full charges lead. Unpaired electrons are tried where one of those states has a level for them. A listed state needn't be the defect's stable one anywhere in the gap, and at a high charge may include carriers that the host traps beside it. No molecular ion was calculated as an interstitial. The supercell has 60 atoms, and its images lie 10.0 Å apart. There, at one mean-value k-point, away from Γ, VASP relaxed 89 defect structures with PBEsol, and then, with r²SCAN, each defect's best at each charge that it held. A relaxation stops, often at its first step in the second functional, once it is predicted to gain under 4 meV more in the first or 8 meV in the second, and that gain is counted. One that runs out of steps may have up to 50 meV left. The size correction (after Kumagai and Oba) uses a static permittivity of 9.3 to 10.9 by axis.", "A limit is the Fermi level at which the first of these native defects costs nothing, and says nothing of whether a dopant dissolves or is shallow.", "The remaining notes are on the crystal's structure and ground state.", "In a wide-gap oxide of Ti, V, Nb, Ta, Mo or W, the gap in r²SCAN is typically 0 to 15% below the measured edge of absorption, by our tests."], "structure": {"origin_choice": 2, "cell": {"a": 5.243, "c": 11.341}, "sites": [["Ca", "4a", 0, 0.25, 0.125], ["W", "4b", 0, 0.25, 0.625], ["O", "16f", 0.1535, 0.0087, 0.711]], "relaxed_in": "r²SCAN", "starting_structure": "a calculated one from the Materials Project"}, "values": {"host_band_gap_eV": 5.68, "p_type_limit_above_valence_band_eV": 1.36, "n_type_limit_below_conduction_band_eV": null, "growth_for_these_limits": "the best for each doping"}, "ground_state": {"method": "r²SCAN", "program": "our DFT code", "energy_above_hull_meV_per_atom": 0, "magnetic_order": "none"}, "notes_on_the_results": {"notes": ["Aligned by the mean electrostatic potential, HSE06's valence-band top lies 0.70 eV below r²SCAN's, and its conduction-band bottom 0.45 eV above r²SCAN's, whose gap is 4.53 eV with the supercell's settings. These values leave out spin–orbit coupling, which narrows the ground state's gap by 0.04 eV. HSE06 can make a gap this wide too narrow, and both limits too hopeful. In our tests the limits were up to 0.7 eV too hopeful in main-group oxides and nitrides, and the gaps fell shortest in salts, while those of titanates and a tantalate were about right. The chemical potentials are bounded by the crystal's competing phases, calculated in our DFT code with r²SCAN at 0 K, and by O₂ at 1000 K and 1 bar, with free energies from CODATA and the NIST-JANAF tables. Any lower form of its own formula is ignored.", "p-type limit: 1.36 eV, counted from the valence-band top into the gap. With the Fermi level there, the WO₄ vacancy (2+) costs nothing. This is in the growth that favours p-type doping most, with chemical potentials, counted from the elements at 0 K, of −6.90 eV for Ca, −5.95 eV for W and −1.10 eV for O, in equilibrium with O₂ gas at 1000 K and 1 bar and solid WO₃ from the Materials Project.", "In that growth, with the Fermi level at the valence-band top, the formation energies, in the order in which the donors would pin it, are −2.72 eV for the WO₄ vacancy (2+), −4.55 eV for W on Ca (4+), −2.88 eV for W on Ca (3+, spin 1/2), −1.41 eV for the O vacancy (2+), −3.39 eV for interstitial W (6+), −2.10 eV for interstitial W (5+, spin 1/2), −0.68 eV for Ca on O (4+), 0.37 eV for interstitial Ca (2+), 1.31 eV for W on O (5+, spin 1/2), 1.51 eV for Ca on O (3+, spin 1/2), 2.59 eV for W on O (4+), 1.02 eV for the O vacancy (+, spin 1/2), 5.25 eV for O on W (4+, spin 1), 4.57 eV for W on O (3+, spin 1/2), 5.60 eV for O on W (3+, spin 3/2), 4.49 eV for Ca on O (2+), 6.34 eV for O on W (2+), 7.08 eV for W on O (2+), 4.27 eV for interstitial Ca (+, spin 1/2), 5.23 eV for O on Ca (+, spin 1/2), 7.32 eV for O on W (+, spin 1/2), 8.68 eV for Ca on O (+, spin 1/2) and 10.51 eV for W on O (+, spin 1/2). For W on O (6+) and W on O (8+) there is only a rough estimate from PBEsol, by which each would pin the Fermi level later. Around the WO₄ vacancy (2+), its 8 nearest Ca (at first 3.71 to 3.86 Å away) move about 0.1 Å outwards, and its 4 nearest W (at first 3.86 Å away) move about 0.05 Å inwards, counted from where the ion's middle was.", "n-type limit: not settled, since the whole cell rearranged around one form of O on W (8−, spin 1), which might pin first. The structures that did settle put it at 0.56 eV or more, counted from the conduction-band bottom into the gap. With the Fermi level at that value, the Ca vacancy (2−) and Ca on W (4−) cost nothing. This is with chemical potentials, counted from the elements at 0 K, of −3.89 eV for Ca, 0.00 eV for W and −3.34 eV for O, in equilibrium with elemental W.", "In that growth, with the Fermi level at the conduction-band bottom, the formation energies, in the order in which the acceptors would pin it, are −1.12 eV for the Ca vacancy (2−), −2.24 eV for Ca on W (4−), −0.92 eV for O on Ca (4−), −0.45 eV for interstitial O (2−), −1.12 eV for the W vacancy (6−), 1.63 eV for the W vacancy (5−, spin 1/2), 1.09 eV for Ca on W (3−, spin 1/2), 3.28 eV for O on W (6−), 4.48 eV for O on W (8−, spin 1), 1.72 eV for O on Ca (3−, spin 1/2), 4.87 eV for O on W (5−, spin 1/2), 6.59 eV for O on W (4−), 6.26 eV for Ca on O (3−, spin 1/2), 2.21 eV for interstitial O (−, spin 1/2), 4.46 eV for O on Ca (2−), 4.71 eV for W on O (2−), 8.16 eV for O on W (3−, spin 1/2), 6.18 eV for Ca on O (2−, spin 1), 5.08 eV for W on O (−, spin 1/2), 11.35 eV for O on W (2−), 6.80 eV for Ca on O (−, spin 3/2), 7.38 eV for O on Ca (−, spin 1/2) and 14.20 eV for O on W (−, spin 3/2). Where a defect costs more at a greater charge, by these energies it never takes that charge with the Fermi level in the gap. For Ca on O (4−) and W on O (4−) there is only a rough estimate from PBEsol, by which each would pin the Fermi level later. Around the Ca vacancy (2−), its 8 nearest O (at first 2.44 to 2.47 Å away) move about 0.15 Å outwards.", "O on Ca (2+) is left out, since it doesn't hold that charge here, and takes electrons from the valence band or from distant atoms. The W vacancy (7−) and O on W (7−) are left out, since each doesn't hold that charge here, and gives electrons to the conduction band or to distant atoms. Whether a defect holds a charge was tested only in PBEsol or r²SCAN, so a state that is left out might be held with the Fermi level between r²SCAN's band edge and HSE06's. One of the runs for O on W (2+) gave no usable energy, so a cheaper form may have been missed.", "The remaining notes are on the crystal's structure and ground state.", "The crystal's relaxation began in space group C2/c with 12 atoms in the primitive cell, and ended within 0.03 Å of the higher symmetry of space group I4_1/a.", "An estimate puts this formula's other structure higher. It rests on a stored DFT result in our DFT code's r²SCAN+rVV10, shifted by a fit to the scale of our DFT code's r²SCAN. Only the shift depends on a structure that a learned potential relaxed."]}, "run_times": {"this_property": ["Our DFT code, r²SCAN single point, 2 runs (12 atoms): 8 s (60 k-points) and 14 s (245 k-points) on 4 vCPUs (AMD EPYC).", "Our DFT code, HSE06 single point with band energies (12 atoms, 32 k-points, bands at 2 k-points): 32 s on 16 vCPUs (AMD EPYC).", "Our DFT code, r²SCAN single point with band energies (12 atoms, 128 k-points, bands at 4 k-points): 10 s on 4 vCPUs (AMD EPYC).", "Our DFT code, r²SCAN DFPT Γ-point phonons, permittivity and Born charges with their ground state (12 atoms, 60 k-points, 60-point k-mesh for the density and further k-points of its own for the field's response): 18 s on 16 vCPUs (AMD EPYC).", "pydefect, finite-size charge corrections, 140 runs: 1 to 3 s each on 4 vCPUs, summing to 5.1 min.", "Its runs, timed or not, include those on the perfect crystal, and any on an element, but not those behind its hull of competing phases."]}}